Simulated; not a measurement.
{"formula": "NaVSi2O6", "space_group": "C2/c", "property": "relaxed structure and ground state", "method": {"name": "r²SCANh", "program": "dft", "in_general": "The crystal is relaxed with density functional theory in a plane-wave PAW code, using r²SCANh, a hybrid of r²SCAN with a tenth of exact exchange, with spin. DFT starts from a learned potential's guess (PET-MAD or PET-OMat) where that lies near the starting structure, and from the starting structure too where the guess goes far. A few collinear magnetic orders are tried wherever a moment survives, and the relaxation keeps the starting symmetry unless such an order lowers it. All this is at 0 K, for perfectly ordered crystals, without zero-point energy, spin–orbit coupling, a Hubbard U or long-range dispersion forces. Here r²SCAN relaxes each crystal first and searches its magnetic orders. r²SCANh then relaxes it again on a coarser k-mesh, and its energy is corrected to the usual mesh by the change that r²SCAN shows between the two. That leaves an error of about 2 meV per atom in an insulator, and up to 20 in a metal. Where both functionals give a crystal no moments and a gap of over 0.15 eV, and r²SCAN shows that the coarser mesh displaces its structure, that is corrected in the same way."}, "values": {"volume_Å3_per_atom": 10.6, "density_g_per_cm3": 3.54, "band_gap_eV": 2.53, "least_direct_gap_eV": 2.53, "magnetic_order": "antiferromagnetic", "net_spin_moment_μB_per_formula_unit": 0.0, "largest_atomic_spin_moment_μB": 1.52}, "structure": {"cell": {"a": 9.63, "b": 8.693, "c": 5.291, "beta": 106.74}, "sites": [["Na", "4e", 0, 0.1993, 0.25], ["V", "4e", 0, 0.5934, 0.25], ["Si", "8f", 0.2079, 0.091, 0.7581], ["O", "8f", 0.1163, 0.419, 0.1474], ["O", "8f", 0.1371, 0.2575, 0.6913], ["O", "8f", 0.1476, 0.0095, 0.9848]], "relaxed_in": "r²SCANh", "starting_structure": "a measured one from the Crystallography Open Database", "before_relaxation": {"space_group": "C2/c", "cell": {"a": 9.634, "b": 8.741, "c": 5.296, "beta": 106.9}, "sites": [["Na", "4e", 0, 0.1986, 0.25], ["V", "4e", 0, 0.5949, 0.25], ["Si", "8f", 0.2082, 0.0906, 0.7608], ["O", "8f", 0.1153, 0.4205, 0.144], ["O", "8f", 0.139, 0.2569, 0.6946], ["O", "8f", 0.1476, 0.0092, 0.9868]]}}, "measured": ["Measured at 296 K: a = 9.634 Å, b = 8.741 Å, c = 5.296 Å and β = 106.90° (Ohashi et al., Acta Crystallographica C, 1994; COD 2010143). The relaxed volume is 0.6% smaller. In the measured cell, the relaxed fractional coordinates put every atom within 0.03 Å of its measured place."], "notes_on_the_results": {"notes": ["Relaxed NaVSi₂O₆: space group C2/c, 20 atoms in the primitive cell, 10.60 Å³ per atom, 3.54 g/cm³", "Neighbours: Na has 8 O (6 at 2.36 to 2.42 and 2 at 2.80 Å). V has 6 O (2 at 1.94, 2 at 2.05 and 2 at 2.08 Å) [VO₆ octahedron, angles 83 to 96°]. Si has 4 O at 1.60 to 1.65 Å [SiO₄ tetrahedron, angles 105 to 117°]. O1 has 1 Si at 1.62 Å, 2 V at 2.05 and 2.08 Å and 1 Na at 2.36 Å. O2 has 1 Si at 1.60 Å, 1 V at 1.94 Å (Si–O–V 147°) and 1 Na at 2.38 Å. O3 has 2 Si at 1.64 and 1.65 Å (140° apart) and 2 Na at 2.42 and 2.80 Å. The shortest Na–Si distance is 3.00 Å, Si–Si 3.08 Å, V–V 3.10 Å, Na–V 3.20 Å and V–Si 3.24 Å.", "Formation energy: −2.910 eV per atom, from bcc Na (space group Im-3m), bcc V (space group Im-3m), Si (space group Fd-3m) and O₂ molecules.", "Magnetism: antiferromagnetic, with no net moment. Spins are opposed in all of the V–V pairs at 3.10 Å. The spins form alternating (001) layers, 2.5 Å apart. The moments within atomic spheres, whose radii are about 0.4 of each atom's shortest bond and so grow with it, are V ±1.52 μB. r²SCAN searched the magnetic orders from 11 collinear starts, and its best with opposed spins was then relaxed in r²SCANh, as were parallel spins. In r²SCANh it lies 7.8 meV per V below them. In r²SCAN itself, the best order with opposed spins lies 10.2 meV per V below parallel spins.", "r²SCAN had relaxed the crystal to 10.67 Å³ per atom.", "Band gap (r²SCANh): 2.53 eV, direct, at the zone-boundary point k = (1, 0, 0). The valence bands are as high at the zone-boundary point k = (0.5, 0.5, 0), to within 0.01 eV. On this structure r²SCAN's gap is 1.06 eV, and direct. Here k is in the reciprocal axes of the conventional cell."]}, "run_times": {"this_calculation": ["r²SCAN single point, 6 runs (20 atoms): from 5 s (60 k-points, light settings) to 14 s (30 k-points, spin-polarised) on 4 vCPUs (AMD EPYC), summing to 65 s.", "r²SCAN single point, 14 runs (spin-polarised): from 9 s (40 atoms, 32 k-points, light settings) to 23 s (20 atoms, 175 k-points) on 16 vCPUs, summing to 3.5 min.", "r²SCAN relaxation, 2 runs (20 atoms, spin-polarised, 6 steps): 17 s (45 k-points) and 18 s (90 k-points) on 16 vCPUs (Intel Xeon).", "r²SCANh single point, 2 runs (20 atoms, 30 k-points, spin-polarised): 31 to 43 s each on 16 vCPUs (AMD EPYC).", "PBEsol+U single point, 4 runs (20 atoms, 12 k-points, spin-polarised): 5 to 6 s each on 4 vCPUs (AMD EPYC), summing to 22 s.", "PBEsol+U search for the lowest filling of the orbitals, 2 runs (20 atoms, 12 k-points, spin-polarised, light settings): 21 to 40 s each on 4 vCPUs (AMD EPYC).", "r²SCANh single point, 2 runs (20 atoms, 30 k-points, spin-polarised): 1.9 to 2.1 min each on 16 vCPUs (AMD EPYC).", "r²SCANh relaxation, 2 runs (20 atoms, 30 k-points, spin-polarised, 5 steps): 2.0 min each on 16 vCPUs (AMD EPYC).", "r²SCAN single point with band energies, 2 runs (20 atoms, 175 k-points, spin-polarised): 38 s (bands at 107 k-points) and 39 s (bands at 32 k-points) on 16 vCPUs (AMD EPYC).", "r²SCANh single point with band energies (20 atoms, 36 k-points, bands at 3 k-points, spin-polarised): 57 s on 16 vCPUs (AMD EPYC).", "Together these used 4.3 vCPU-hours."]}}